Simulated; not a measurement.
{"formula": "ZnVO3", "space_group": "Pnma", "property": "orbital make-up of the electronic states", "method": {"name": "r²SCAN+U (U = 1 eV on V), with Löwdin's projections of the states", "program": "our DFT code", "known_error": "In our tests on eleven compounds of Cr to Ni, VASP's U, which acts on other orbitals than our DFT code's, gave the d states 1 to 9 points more of the valence edge, in one made the lowest empty state another band's, and moved the d states' centre up by up to 0.4 eV and the anion's p down by up to 0.6 in the five where those were compared, while another choice of orbitals often changes a share by 10 to 60% of itself."}, "notes": ["Our DFT code projects the states on free atoms' orbitals, made orthogonal by Löwdin's method, and our own script averages over energy, so counts and shares are approximate.", "A shell's centre is the mean energy of the middle 80% of its filled states, over all its element's atoms, and its marks are the means around their 10% and 90% points. Its count includes its share of the bonds, so a formally empty shell has one too.", "What a shell has below the lowest energy that is counted, as in the 2s bands of N, O and F, is left out, so its count can be short.", "In our tests against measurement (in arXiv:1505.05245 and arXiv:2007.11150), r²SCAN put the d states of Zn and Cd 1.6 to 3.2 eV too high.", "Energies are from the valence-band top, and states are counted down to −12 eV, or −17 for Zn 3d. A shell may have gaps between its marks, so its centre is a mean and needn't be a level. Weight in a distant band can pull a mark far out, and the centre too.", "The U lowers the filled states of the shell that it acts on and raises the empty ones, so these figures depend on its size.", "The shares of the highest filled and the lowest empty state are means over any states that are degenerate with them. Those within 0.3 eV can differ, since a flatter band nearby can outweigh that state.", "The rest of the states lies in shells that aren't named, such as most elements' outer s, or in no orbital, as between the atoms. Most metals' empty p shells aren't projected on, so their neighbours' counts and shares take in part of that weight.", "The remaining notes are on the crystal's structure and ground state.", "r²SCAN+U can choose the wrong magnetic order, or give one to a crystal that really has none.", "A U can give moments to a compound with one d electron that really has none, as it does the metal SrVO₃, and VO₂, whose ions really pair."], "caution": "The crystal's structure or ground state is in some doubt; see the notes after the results.", "structure": {"cell": {"a": 5.065, "b": 7.505, "c": 5.073}, "sites": [["Zn", "4c", 0.0327, 0.25, 0.4917], ["V", "4a", 0, 0, 0], ["O", "4c", 0.4281, 0.25, 0.3886], ["O", "8d", 0.1912, 0.5612, 0.3317]], "relaxed_in": "r²SCAN+U (U = 1 eV on V)", "starting_structure": "a calculated one from the Alexandria database"}, "values": {"filled_shells": {"Zn 3d": {"electrons_per_atom": 9.9, "centre_eV": -5.5, "lower_mark_eV": -6.5, "upper_mark_eV": -3.4}, "V 3d": {"electrons_per_atom": 2.9, "centre_eV": -3.46, "lower_mark_eV": -6.4, "upper_mark_eV": -0.2}, "O 2p": {"electrons_per_atom": 5.1, "centre_eV": -3.77, "lower_mark_eV": -6.4, "upper_mark_eV": -1.6}}, "shares_within_0.3_eV_of_the_valence_band_top_percent": {"V 3d": 64, "O 2p": 31, "Zn 3d": 2, "the rest": 3}, "shares_within_0.3_eV_of_the_conduction_band_bottom_percent": {"V 3d": 86, "O 2p": 12, "the rest": 1}, "shares_of_the_highest_filled_state_percent": {"V 3d": 59, "O 2p": 37, "Zn 3d": 2, "the rest": 3}, "shares_of_the_lowest_empty_state_percent": {"V 3d": 91, "O 2p": 8, "the rest": 1}}, "ground_state": {"method": "r²SCAN+U", "program": "our DFT code", "energy_above_hull_meV_per_atom": 73, "magnetic_order": "antiferromagnetic"}, "notes_on_the_results": {"notes": ["The remaining notes are on the crystal's structure and ground state.", "Another structure of this formula, one built by analogy with a form of MgVO₃, in space group Cmcm, lies 68 meV per atom below the crystal.", "The electrons with a U may settle in several states, and this is the lowest that a search found in this cell."]}, "run_times": {"this_property": ["Our DFT code, r²SCAN+U single point with density of states (20 atoms, 144 k-points, 968-point k-mesh for the density of states, spin-polarised): 85 s on 16 vCPUs (AMD EPYC)."]}}